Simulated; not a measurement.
{"formula": "Sr2(Cl2)(SeO4)2", "space_group": "C2/m", "property": "effective masses", "method": {"name": "r²SCAN without spin–orbit coupling or phonons, as the bare bands' conductivity masses, averaged over each edge's carriers at 300 K", "program": "The DFT code and BoltzTraP2 26.3.1"}, "notes": ["A carrier's mass is the harmonic mean over directions.", "The distance to the next band is the least at one k-point, among the states within 0.1 eV of the edge.", "Coordinates of k are in the reciprocal axes of the conventional cell.", "The remaining notes are on the crystal's structure and ground state.", "The gap in r²SCAN is typically 20 to 30% too narrow, by our tests."], "caution": "Some of these results are doubtful; see the notes after them.", "structure": {"cell": {"a": 11.862, "b": 6.652, "c": 7.065, "beta": 101.02}, "sites": [["Sr", "4i", 0.2042, 0, 0.3101], ["Se", "4i", 0.1386, 0, 0.7507], ["Cl", "4i", 0.4909, 0, 0.8571], ["O", "4i", 0.0022, 0, 0.7542], ["O", "4i", 0.2152, 0, 0.9683], ["O", "8j", 0.1733, 0.1948, 0.6265]], "relaxed_in": "r²SCAN", "starting_structure": "a calculated one from the Alexandria database"}, "values": {"electron_mass_mₑ": 4.1, "electron_masses_by_direction_mₑ": {"along c": 1.7, "along b": 12, "normal to the bc plane": 19}, "electron_density_of_states_mass_mₑ": 4.7, "effective_density_of_conduction_states_at_300_K_per_cm3": 2.6e+20, "conduction_bottom_at": "zone-boundary point k = (0, 0, 0.5)", "distance_to_the_next_conduction_band_eV": 2.39, "hole_mass_mₑ": 3.8, "hole_masses_by_direction_mₑ": {"along b": 1.7, "at 3° from a": 6.8, "at 3° from the normal to the ab plane": 24}, "hole_density_of_states_mass_mₑ": 6.2, "effective_density_of_valence_states_at_300_K_per_cm3": 3.9e+20, "valence_top_at": "zone-boundary point k = (1, 0, −0.5)", "distance_to_the_next_valence_band_eV": 0.09}, "ground_state": {"method": "r²SCAN", "program": "dft", "energy_above_hull_meV_per_atom": 88, "magnetic_order": "none"}, "notes_on_the_results": {"notes": ["HSE06 puts the valence top at zone-boundary point k = (1, 0, 0), so the holes' masses may differ from these."], "on_the_method": {"known_error": "We have no test on bands as narrow as its electrons' and holes', whose masses depend strongly on the functional, and whose real carriers often hop as small polarons."}}, "run_times": {"this_property": ["r²SCAN single point with band energies, 4 runs (14 atoms, 36 k-points): from 11 s (bands at 69 k-points) to 22 s (bands at 320 k-points) on 16 vCPUs (Intel Xeon), summing to 67 s.", "r²SCAN single point with band energies (14 atoms, 36 k-points, bands at 1 k-point): 10 s on 4 vCPUs (Intel Xeon).", "BoltzTraP2, band interpolation and Boltzmann transport (14 atoms, 7 bands, 323 irreducible k-points): 4 s on 4 vCPUs (AMD EPYC).", "Together these used 19 vCPU-minutes."]}}